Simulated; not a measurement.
{"formula": "TaRu7", "space_group": "P-6m2", "property": "surface energy and work function", "of": {"face": "(1 0 -1 1)", "terminations": ["half a plane of Ru, with 2 Ru at 1.09 Å and TaRu at 1.62 Å beneath it as cut", "half a plane of Ru, with 2 Ru at 0.54 Å and TaRu at 1.58 Å beneath it as cut"]}, "method": {"name": "r²SCAN on a slab", "program": "dft", "known_error": "In our r²SCAN tests, work functions were 0.2 eV too low on average and up to 0.7 (37 faces of 16 crystals), and five elements' mean surface energies within 21% of measurement; compounds' are untested."}, "notes": ["The surface stress is rough: in our test on one face of a metal, it went from 0.8 to 1.9 N/m with the mesh and the thickness.", "The cut leaves half of one plane on each side, and a face that ends in a whole plane can have very different values.", "The cut breaks 42.8 Ru–Ru (2.66 to 2.81 Å) and 14.3 Ta–Ru (2.71 to 2.73 Å) bonds per nm², for the two new faces together.", "The slab's two sides differ, so its energy and stress are their means, and any pair of numbers is in the order of the terminations.", "The slab is bare and stoichiometric. A learned potential (PET-OMat) chose its cut and starting positions, from which r²SCAN relaxed it, with its middle held. A reconstruction may have been missed, and no other thickness was tried.", "The values leave out spin–orbit coupling."], "structure": {"cell": {"a": 5.467, "c": 4.331}, "sites": [["Ta", "1a", 0, 0, 0], ["Ru", "1d", "1/3", "2/3", 0.5], ["Ru", "3j", 0.4965, 0.5035, 0], ["Ru", "3k", 0.8284, 0.1716, 0.5]], "relaxed_in": "r²SCAN", "starting_structure": "an ordered model of a disordered alloy, made by putting other elements into a structure from the Materials Project or the Crystallography Open Database and relaxing it with the learned potential PET-OMat", "slab": {"atoms": 64, "thickness_A": 12.8, "surface_cell": {"a": 5.47, "b": 12.83, "gamma": 90.0}}}, "values": {"mean_surface_energy_J_per_m2": 3.09, "work_function_eV": [4.49, 4.46], "mean_tensile_surface_stress_averaged_over_directions_N_per_m": 3.2, "outer_atoms_move_out_from_slab_middle_A": [{"Ru": -0.16}, {"Ru": -0.12}]}, "ground_state": {"method": "r²SCAN", "program": "dft", "energy_above_hull_meV_per_atom": 39, "magnetic_order": "none"}, "notes_on_the_results": {"notes": ["Another cut of this face gives 3.07 J/m², as the mean of its two sides."]}, "run_times": {"this_property": ["The learned potential PET-OMat, first guess at the structure, which DFT may not use (8 atoms): 11 s on 4 vCPUs (AMD EPYC).", "The learned potential PET-OMat, screening and relaxations of candidate slabs, 3 runs (at most 112 atoms): from 50 s (1 face) to 2.3 min (12 faces) on 16 vCPUs (AMD EPYC), summing to 4.1 min.", "r²SCAN relaxation in a fixed cell, 4 runs (cell with vacuum): from 21 s (24 atoms, 49 k-points, 5 steps) to 3.5 min (64 atoms, 21 k-points, 7 steps) on 16 vCPUs (AMD EPYC), summing to 5.5 min.", "r²SCAN single point, 5 runs: from 21 s (24 atoms, 100 k-points, cell with vacuum) to 3.3 min (64 atoms, 50 k-points, cell with vacuum) on 16 vCPUs (AMD EPYC), summing to 6.6 min.", "r²SCAN single point, 3 runs (8 atoms): from 30 s (1,500 k-points) to 2.2 min (2,100 k-points) on 4 vCPUs (Intel Xeon), summing to 4.7 min.", "Together these used 4.7 vCPU-hours.", "These runs were for 4 cuts of its faces together."]}}